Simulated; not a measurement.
{"formula": "Sc5S7", "space_group": "C2/m", "property": "optical response and colour of a metal", "method": {"name": "r²SCAN", "program": "dft", "known_error": "In our tests on 21 metals, its reflectance near 633 nm missed the measured one by 4 percentage points in the median, but by 19 to 28 in copper, TiN and AuAl₂, and in an earlier test by 38 in VN."}, "notes": ["The spectrum is that of independent particles, without local fields or spin–orbit coupling. The free electrons' damping isn't calculated, but taken as 0.1 eV. The transitions between bands are smeared by 0.1 eV, and their lifetimes, which would smooth peaks and dips, are left out.", "A reflectance is a flat surface's at normal incidence, and the colour is that of its mirror reflection in daylight. They and ε are means over polarisations. The film is free-standing and has that mean ε, and the sunlight is AM1.5G. The sphere is far smaller than the wavelength, and a value for a range is a mean over photon energy.", "The lowest plasmon is taken as the first energy at which ε₁ rises through zero with an ε₂ under 2, or under 5 if that zero is sharp. The strongest peak of energy loss can lie far higher. Over 8 eV ε₁ often grazes zero, so the plasmon can be many eV wide, and another zero could have counted. Its energy hasn't been tested against measurement."], "values": {"unscreened_plasma_energy_of_free_electrons_eV": 2.05, "least_unscreened_plasma_energy_over_polarisations_eV": 0.87, "polarisation_of_plasmon_and_onset": "in the direction in which the crystal conducts best", "lowest_plasmon_eV": 19.52, "interband_onset_eV": null, "reflectance_percent": {"450 nm": 31, "550 nm": 24, "633 nm": 20, "650 nm": 19}, "permittivity_at_633_nm": {"ε1": 6.8, "ε2": 0.76}, "interband_ε2": {"0.5 eV": 5.2, "0.75 eV": 6.1, "1 eV": 4.6, "1.25 eV": 3.4, "1.5 eV": 2.0, "2 eV": 0.67, "3 eV": 5.3, "5 eV": 9.4}, "colour_CIELAB": {"L*": 56, "a*": 0, "b*": -11, "C*": 11}, "sunlight_absorbed_by_an_opaque_piece_percent": 74, "daylight_through_a_10_nm_film_percent": 80, "width_of_hyperbolic_range_eV": 0.41, "absorption_of_a_small_sphere_in_water_um2_per_um3": {"400 to 700 nm": 2.2, "700 to 1350 nm": 6.6}, "mean_interband_ε2_from_800_to_2500_nm": 4.4}, "structure": {"cell": {"a": 12.052, "b": 3.58, "c": 11.069, "beta": 104.26}, "sites": [["Sc", "2a", 0, 0, 0], ["Sc", "4i", 0.1123, 0, 0.4224], ["Sc", "4i", 0.3003, 0, 0.1852], ["S", "2d", 0, 0.5, 0.5], ["S", "4i", 0.0401, 0, 0.7857], ["S", "4i", 0.2592, 0, 0.6453], ["S", "4i", 0.3419, 0, 0.9489]], "relaxed_in": "r²SCAN", "starting_structure": "a calculated one, made by putting other elements into a structure from the Materials Project or the Crystallography Open Database and relaxing it with the learned potential PET-OMat"}, "ground_state": {"method": "r²SCAN", "program": "dft", "energy_above_hull_meV_per_atom": 51, "magnetic_order": "none"}, "notes_on_the_results": {"notes": ["The free electrons' plasma energy is 2.05 eV (3.1 along b, 1.4 at 8° from a and 0.9 nearly perpendicular to the ab plane). The plasmon is given for light polarised in the direction in which the crystal conducts best. That polarisation's ε₁ first rises through zero at 1.03 eV, but with an ε₂ of 2.9 that is too damped to count as a plasmon. With such a loss a zero counts only if its width is under a fifth of its energy, and this one's width is 0.33 eV. The lowest zero that is sharp, or has little loss, is the plasmon at 19.52 eV.", "Up to 8 eV, the mean ε₂ of the transitions between bands has local peaks of 6.3 at 0.7 eV and 11 at 3.7 eV. For light polarised in the direction in which the crystal conducts best, the ε₂ of the transitions between bands is already over 1 at 0.3 eV, the lowest energy that is looked at, so no onset is given. But it falls under 1 higher up. Counting only energies below 5 eV, it stays there longest from 1.73 eV, and that stretch ends at 2.55 eV. A clear window, in which it stays under 1 just above the plasmon, is looked for only where the plasmon lies under 5 eV.", "At 633 nm, depending on the polarisation, the reflectance runs from 18 to 23%, a contrast of 5 points.", "Between 0.5 and 5 eV, a small sphere of it in water absorbs with its most prominent peak at 0.88 eV, where its cross-section for each volume is 13 μm² per μm³ and ε is −3.3 + 3.1i for the polarisation that absorbs most. By 5 eV that cross-section has risen further, to 42. The sphere's plasmon needs ε₁ near −3.5 and a small ε₂.", "From 0.31 eV to 0.72 eV the crystal is hyperbolic: ε₁ is negative for one polarisation and positive for another, and in both larger in size than ε₂. The loss matters least at 0.60 eV, where ε is −17 + 5.1i along b and 11 + 8.0i at 7° from a. Its lower end is set by the positive ε₁, and just beyond it ε is 7.5 + 7.5i at 41° from c. Its upper end is set by the positive ε₁, and just beyond it ε is 11 + 11i along a."]}, "run_times": {"this_property": ["r²SCAN single point with independent-particle optics (12 atoms, 288 k-points, 92 empty bands): 8.7 min on 16 vCPUs (AMD EPYC)."]}}